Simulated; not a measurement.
{"formula": "NbPdAl", "space_group": "Cmcm", "property": "optical response and colour of a metal", "method": {"name": "r²SCAN", "program": "dft", "known_error": "In our tests on 21 metals, its reflectance near 633 nm missed the measured one by 4 percentage points in the median, but by 19 to 28 in copper, TiN and AuAl₂, and in an earlier test by 38 in VN."}, "notes": ["The spectrum is that of independent particles, without local fields or spin–orbit coupling. The free electrons' damping isn't calculated, but taken as 0.1 eV. The transitions between bands are smeared by 0.1 eV, and their lifetimes, which would smooth peaks and dips, are left out.", "A reflectance is a flat surface's at normal incidence, and the colour is that of its mirror reflection in daylight. They and ε are means over polarisations. The film is free-standing and has that mean ε, and the sunlight is AM1.5G. The sphere is far smaller than the wavelength, and a value for a range is a mean over photon energy. The dip is the lowest clear local minimum from 390 to 750 nm, and its place is only rough.", "The lowest plasmon is taken as the first energy at which ε₁ rises through zero with an ε₂ under 2, or under 5 if that zero is sharp. The strongest peak of energy loss can lie far higher. Over 8 eV ε₁ often grazes zero, so the plasmon can be many eV wide, and another zero could have counted. Its energy hasn't been tested against measurement."], "structure": {"cell": {"a": 3.436, "b": 13.23, "c": 4.106}, "sites": [["Nb", "4c", 0, 0.2481, 0.25], ["Pd", "4c", 0, 0.9224, 0.25], ["Al", "4c", 0, 0.5769, 0.25]], "relaxed_in": "r²SCAN", "starting_structure": "a calculated one from the Alexandria database"}, "values": {"unscreened_plasma_energy_of_free_electrons_eV": 5.59, "least_unscreened_plasma_energy_over_polarisations_eV": 3.98, "polarisation_of_plasmon_and_onset": "along c", "lowest_plasmon_eV": 17.72, "interband_onset_eV": null, "reflectance_percent": {"450 nm": 50, "550 nm": 52, "633 nm": 57, "650 nm": 58}, "permittivity_at_633_nm": {"ε1": -4.6, "ε2": 18}, "dip_in_reflectance": {"wavelength_nm": 400, "reflectance_percent": 48}, "interband_ε2": {"0.5 eV": 89, "0.75 eV": 40, "1 eV": 29, "1.25 eV": 29, "1.5 eV": 22, "2 eV": 17, "3 eV": 15, "5 eV": 9.7}, "plasmonic_quality_−ε1/ε2_at_633_nm": 0.26, "colour_CIELAB": {"L*": 77, "a*": 3, "b*": 3, "C*": 4}, "sunlight_absorbed_by_an_opaque_piece_percent": 38, "daylight_through_a_10_nm_film_percent": 28, "width_of_hyperbolic_range_eV": 0.0, "absorption_of_a_small_sphere_in_water_um2_per_um3": {"400 to 700 nm": 15, "700 to 1350 nm": 4.8}, "mean_interband_ε2_from_800_to_2500_nm": 37}, "ground_state": {"method": "r²SCAN", "program": "dft", "energy_above_hull_meV_per_atom": 52, "magnetic_order": "none"}, "notes_on_the_results": {"notes": ["The free electrons' plasma energy is 5.59 eV (6.2 along a, 4.0 along b and 6.3 along c). The plasmon is given for light polarised along c, where the crystal conducts best. That polarisation's ε₁ first rises through zero at 2.35 eV, but with an ε₂ of 15 that is too damped to count as a plasmon. The lowest zero that is sharp, or has little loss, is the plasmon at 17.72 eV.", "For light polarised along c, the ε₂ of the transitions between bands is already over 1 at 0.3 eV, the lowest energy that is looked at, so no onset is given. A clear window, in which it stays under 1 just above the plasmon, is looked for only where the plasmon lies under 5 eV.", "At 633 nm, by axis, ε is −8.6 + 22i along a, 2.1 + 15i along b and −7.3 + 16i along c. Depending on the polarisation, it reflects 64% along a, 47% along b and 61% along c, a contrast of 17 points.", "The absorption of a small sphere of it in water has no strong, clear peak between 0.5 and 5 eV, but rises to 53 μm² per μm³ by 5 eV. The sphere's plasmon needs ε₁ near −3.5 and a small ε₂.", "From 1.49 eV to 3.67 eV, ε₁ is negative for one polarisation and positive for another, and that is the widest of several such stretches. But to count as hyperbolic it has to be larger in size than ε₂ in both, and no such range is 0.05 eV wide. Within that stretch it comes nearest at 2.36 eV, where ε is −7.4 + 16i along a, 5.8 + 12i along b and 0.13 + 15i along c."]}, "run_times": {"this_property": ["r²SCAN single point with independent-particle optics (6 atoms, 640 k-points, 320-point k-mesh for the optics, 85 bands, k·p interpolation between the k-points): 60 s on 4 vCPUs (Intel Xeon)."]}}